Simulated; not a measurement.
{"formula": "Ti6GeN", "space_group": "R-3m", "property": "electric field gradients and quadrupole couplings", "method": {"name": "r²SCAN", "program": "dft", "known_error": "In our tests on 74 crystals, 83 quadrupole couplings of various elements lay typically 10% from the measured ones, and within 25% four times in five, though small ones can be far off."}, "notes": ["The gradients are for atoms at rest. Vzz is the tensor's principal value of largest size. A coupling is the size of eQVzz/h, for the isotope's tabulated quadrupole moment Q (Stone, IAEA, INDC(NDS)-0833, 2021)."], "caution": "Some of these results are doubtful; see the notes after them.", "values": {"sites": {"Ti": {"Vzz_1e21_V_per_m2": -4.5, "asymmetry": 0.75, "isotope": "49Ti", "quadrupole_coupling_size_MHz": 26.9, "highest_NQR_line_MHz": 5.42}, "Ge": {"Vzz_1e21_V_per_m2": 6.52, "asymmetry": 0.0, "isotope": "73Ge", "quadrupole_coupling_size_MHz": 30.9, "highest_NQR_line_MHz": 5.15}, "N": {"Vzz_1e21_V_per_m2": 0.56, "asymmetry": 0.0, "Vzz_axis": "along c", "isotope": "14N", "quadrupole_coupling_size_MHz": 0.278, "highest_NQR_line_MHz": 0.209}}}, "structure": {"cell": {"a": 7.839, "c": 6.857}, "sites": [["Ti", "18h", 0.1299, 0.8701, 0.651], ["Ge", "3a", 0, 0, 0], ["N", "3b", 0, 0, 0.5]], "relaxed_in": "r²SCAN", "starting_structure": "a calculated one from the Alexandria database"}, "ground_state": {"method": "r²SCAN", "program": "dft", "energy_above_hull_meV_per_atom": 84, "magnetic_order": "none"}, "notes_on_the_results": {"notes": ["By Löwdin's projections, N's p orbital along the axis of Vzz holds 1.43 electrons, and the two across it 1.43 each on average. These counts move charge from anions to cations, so they compare only between sites with like neighbours, and to about 0.03 electron. In our tests an imbalance of under 0.2 electron followed the gradient poorly.", "At Ti and Ge, a coarser mesh of k-points may change the gradient by up to a quarter, or by 0.04 × 10²¹ V/m² where it is small."]}, "run_times": {"this_property": ["r²SCAN single point with electric field gradients (8 atoms, 3,888 k-points): 16 s on 16 vCPUs (AMD EPYC).", "r²SCAN single point with electric field gradients (8 atoms, 1,472 k-points): 21 s on 4 vCPUs (AMD EPYC).", "r²SCAN single point (8 atoms, 800 k-points): 17 s on 4 vCPUs (AMD EPYC).", "Together these used 6.8 vCPU-minutes."]}}